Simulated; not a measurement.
{"formula": "La3Ni2Sn3", "space_group": "Cmcm", "property": "electric field gradients and quadrupole couplings", "method": {"name": "r²SCAN", "program": "our DFT code", "known_error": "In our tests on 74 crystals, 83 quadrupole couplings of various elements lay typically 10% from the measured ones, and within 25% four times in five, though small ones can be far off."}, "notes": ["The gradients are for atoms at rest. Vzz is the tensor's principal value of largest size. A coupling is the size of eQVzz/h, for the isotope's tabulated quadrupole moment Q (Stone, IAEA, INDC(NDS)-0833, 2021). A site's number counts its element's sites in the structure's order.", "Spin–orbit coupling is left out, which can move the gradients at and beside Sn. In our tests it moved some heavy elements' by next to nothing, and Bi's in Bi₂Se₃ by over half.", "The gradient at Ni is less sure than the known error says. In our repeats of gradients over 0.3 × 10²¹ V/m² that passed our other checks, our DFT code's and VASP's sizes differed by over a quarter at 17 of 48 sites of Ni and 12 of 44 of Ir, against 4% of all others."], "caution": "Some of these results are doubtful; see the notes after them.", "structure": {"cell": {"a": 4.576, "b": 11.301, "c": 15.57}, "sites": [["La", "4c", 0, 0.1323, 0.25], ["La", "8f", 0, 0.4165, 0.1082], ["Ni", "8f", 0, 0.2971, 0.6023], ["Sn", "4c", 0, 0.8309, 0.25], ["Sn", "8f", 0, 0.1357, 0.0368]], "relaxed_in": "r²SCAN", "starting_structure": "a calculated one from the Alexandria database"}, "values": {"sites": {"La1": {"Vzz_1e21_V_per_m2": -6.46, "asymmetry": 0.47, "Vzz_axis": "along c (towards a neighbouring Sn)", "isotope": "139La", "quadrupole_coupling_size_MHz": 32.2, "highest_NQR_line_MHz": 6.74}, "La2": {"Vzz_1e21_V_per_m2": 5.42, "asymmetry": 0.1, "Vzz_axis": "towards a neighbouring Ni", "isotope": "139La", "quadrupole_coupling_size_MHz": 27.0, "highest_NQR_line_MHz": 5.78}, "Ni": {"Vzz_1e21_V_per_m2": 1.9, "asymmetry": 0.4, "isotope": "61Ni", "quadrupole_coupling_size_MHz": 7.45, "highest_NQR_line_MHz": 3.83}, "Sn1": {"Vzz_1e21_V_per_m2": 6.11, "asymmetry": 0.34}, "Sn2": {"Vzz_1e21_V_per_m2": 19.8, "asymmetry": 0.03}}}, "ground_state": {"method": "r²SCAN", "program": "our DFT code", "energy_above_hull_meV_per_atom": 19, "magnetic_order": "none"}, "notes_on_the_results": {"notes": ["At Ni, Sn1 and Sn2, a coarser mesh of k-points may change the gradient by up to a quarter, or by 0.04 × 10²¹ V/m² where it is small."]}, "run_times": {"this_property": ["Our DFT code, r²SCAN single point with electric field gradients, 2 runs (16 atoms): 24 s (288 k-points) and 33 s (480 k-points) on 16 vCPUs (AMD EPYC)."]}}